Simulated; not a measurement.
{"formula": "Pt3Zn", "space_group": "Pm-3m", "property": "surface energy and work function", "of": {"face": "(1 1 0)", "termination": "half a plane of PtZn, with 2 Pt at 1.38 Å beneath it as cut"}, "method": {"name": "r²SCAN on a slab", "program": "dft", "known_error": "In our r²SCAN tests, work functions were 0.2 eV too low on average and up to 0.7 (37 faces of 16 crystals), and five elements' mean surface energies within 21% of measurement; compounds' are untested."}, "notes": ["The surface stress is rough: in our test on one face of a metal, it went from 0.8 to 1.9 N/m with the mesh and the thickness.", "The cut leaves half of one plane on each side, and a face that ends in a whole plane can have very different values.", "The cut breaks 28.0 Pt–Pt (2.75 Å) and 28.0 Pt–Zn (2.75 Å) bonds per nm², for the two new faces together.", "The slab is bare and stoichiometric. A learned potential (PET-OMat) chose its cut and starting positions, from which r²SCAN relaxed it. A reconstruction may have been missed, and no other thickness was tried.", "The values leave out spin–orbit coupling."], "values": {"surface_energy_J_per_m2": 1.87, "work_function_eV": 5.12, "tensile_surface_stress_averaged_over_directions_N_per_m": 2.0, "outer_atoms_move_out_from_slab_middle_A": {"Pt": -0.21, "Zn": -0.2}}, "structure": {"cell": {"a": 3.895}, "sites": [["Pt", "3c", 0, 0.5, 0.5], ["Zn", "1a", 0, 0, 0]], "relaxed_in": "r²SCAN", "starting_structure": "a measured one from the Crystallography Open Database", "slab": {"atoms": 48, "thickness_A": 16.5, "surface_cell": {"a": 5.51, "b": 7.79, "gamma": 90.0}}}, "ground_state": {"method": "r²SCAN", "program": "dft", "energy_above_hull_meV_per_atom": 0, "magnetic_order": "none"}, "notes_on_the_results": {"notes": ["Another cut of this face gives 1.88 J/m², as the mean of its two sides.", "Another cut of this face gives 1.77 J/m²."]}, "run_times": {"this_property": ["The learned potential PET-OMat, first guess at the structure, which DFT may not use (4 atoms): 7 s on 4 vCPUs (Intel Xeon).", "The learned potential PET-OMat, screening and relaxations of candidate slabs, 3 runs (at most 112 atoms): from 26 s (1 face) to 56 s (8 faces) on 16 vCPUs, summing to 1.8 min.", "r²SCAN relaxation in a fixed cell (28 atoms, 49 k-points, cell with vacuum, 4 steps): 47 s on 4 vCPUs (Intel Xeon 6975P-C).", "r²SCAN relaxation in a fixed cell, 4 runs (cell with vacuum): from 13 s (16 atoms, 100 k-points, 5 steps) to 63 s (48 atoms, 35 k-points, 5 steps) on 16 vCPUs (AMD EPYC), summing to 2.7 min.", "r²SCAN single point, 6 runs: from 13 s (4 atoms, 3,332 k-points) to 54 s (28 atoms, 100 k-points, cell with vacuum) on 4 vCPUs (AMD EPYC), summing to 3.7 min.", "r²SCAN single point, 3 runs (cell with vacuum): from 40 s (24 atoms, 140 k-points) to 82 s (48 atoms, 70 k-points) on 16 vCPUs (AMD EPYC), summing to 3.2 min.", "Together these used 2.4 vCPU-hours.", "These runs were for 5 cuts of its faces together."]}}